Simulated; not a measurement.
{"material": "amorphous La₄₅Te₅₅ oxide", "nominal_atomic_percent": {"La": 16.22, "O": 63.96, "Te": 19.82}, "how_its_cells_were_made": "The learned potential PET-MAD-S 1.6 cooled 6 melts of about 99 atoms (starting temperature 3400 to 3800 K) at 75 to 83 K/ps, with its pressure corrected to DFT's, to 45% of their starting temperature, and then to 300 K in a few ps. VASP, in r²SCAN+rVV10 without spin, then relaxed each glass's atoms and volume at 0 K. Springs kept the hot anions from pairing. So fast a quench leaves more disorder than a real glass has, and the composition may really crystallise or unmix.", "cell": "Number 5 of 6. One cell's values scatter about the glass's.", "atoms_in_the_cell": {"La": 16, "O": 62, "Te": 19}, "structure": {"method": "A learned potential's quench, last relaxed in r²SCAN+rVV10 by our DFT code.", "cubic_cell_side_angstrom": 11.984, "positions_angstrom": {"La": [[0.84, 5.33, 11.41], [6.39, 6.77, 2.8], [5.81, 11.18, 0.11], [8.47, 1.11, 5.62], [4.95, 1.58, 7.98], [3.26, 7.65, 5.71], [4.63, 9.18, 8.76], [8.92, 9.49, 2.41], [5.4, 5.57, 8.9], [7.61, 7.84, 7.02], [1.32, 5.3, 3.47], [0.36, 8.33, 1.37], [10.08, 11.2, 11.27], [9.49, 4.77, 4.31], [0.72, 2.29, 6.72], [1.68, 11.87, 9.48]], "O": [[7.5, 5.49, 7.89], [11.54, 4.35, 7.08], [11.37, 3.99, 2.17], [7.47, 5.02, 3.64], [0.12, 6.26, 8.96], [7.13, 0.9, 7.51], [4.35, 11.12, 3.37], [8.62, 11.82, 3.42], [4.14, 5.71, 2.86], [2.92, 1.83, 9.17], [7.48, 8.47, 4.48], [1.18, 7.73, 10.96], [11.06, 6.52, 3.82], [6.75, 10.05, 7.84], [0.96, 2.64, 11.64], [0.11, 2.06, 9.04], [3.05, 5.11, 5.46], [1.7, 9.48, 6.29], [9.47, 6.19, 6.36], [2.34, 9.63, 9.46], [0.49, 11.65, 11.63], [6.61, 7.71, 9.48], [10.78, 4.11, 10.71], [11.02, 9.19, 3.41], [5.8, 0.94, 1.83], [11.1, 11.26, 8.94], [6.47, 9.66, 2.27], [9.16, 8.2, 8.9], [8.14, 11.68, 0.74], [0.28, 3.16, 4.52], [10.8, 6.62, 0.12], [3.42, 4.93, 0.17], [5.11, 3.91, 7.03], [5.22, 7.33, 7.24], [2.48, 4.45, 9.75], [8.55, 7.11, 1.63], [9.8, 2.3, 3.67], [2.32, 7.32, 8.12], [10.38, 9.58, 0.63], [7.79, 10.1, 10.57], [9.07, 11.02, 6.89], [4.85, 9.26, 11.36], [8.91, 3.46, 6.38], [4.28, 9.74, 6.2], [10.29, 1.05, 1.31], [1.36, 7.88, 3.88], [5.94, 11.91, 9.72], [5.71, 6.82, 0.51], [8.29, 5.89, 10.91], [10.82, 0.86, 6.33], [6.08, 1.16, 4.72], [3.6, 11.53, 7.86], [4.04, 7.03, 10.18], [3.19, 2.31, 6.03], [3.29, 11.97, 11.69], [2.0, 10.03, 1.34], [5.06, 3.29, 9.82], [4.81, 8.3, 3.94], [0.87, 6.49, 5.99], [2.66, 3.43, 2.52], [1.26, 6.26, 1.48], [1.13, 11.94, 7.13]], "Te": [[11.69, 8.02, 4.8], [8.52, 1.1, 2.01], [9.28, 4.82, 7.68], [8.15, 8.1, 10.47], [9.25, 5.69, 0.53], [11.33, 2.34, 10.73], [5.95, 9.78, 4.13], [4.28, 3.71, 5.37], [4.16, 4.21, 1.74], [4.77, 0.97, 3.39], [1.08, 5.44, 7.56], [11.58, 2.31, 2.94], [2.79, 11.01, 6.17], [11.0, 11.07, 7.05], [4.11, 7.61, 11.95], [1.0, 8.27, 9.16], [1.89, 11.82, 0.94], [3.33, 3.04, 10.61], [7.59, 11.44, 8.77]]}}, "density": {"method": "The volume that VASP's r²SCAN+rVV10 gave after the learned potential's quench.", "known_error": "It was 4% from the measured density (root mean square) in 45 oxide glasses and dense films.", "g_per_cm3": 5.44}, "thermal_conductivity": {"method": "Calculated by the harmonic theory of Allen and Feldman, in r²SCAN+rVV10 without spin, by our plane-wave PAW DFT code. That relaxed the cell's atoms again at its volume, to 0.003 eV/Å, and found its force constants by perturbation theory, at 500 eV and Γ. They were interpolated to 4×4×4 wavevectors, with the long-ranged forces of the Born charges. A mode's diffusivity sums its couplings to the others by the heat flux, and we gave that sum's delta function a Gaussian's standard deviation of 0.84 meV, which is four spacings of the lower half of the modes. The modes have Bose–Einstein statistics, and the structure is frozen at every temperature. Anharmonicity, the long free paths of sound waves, any electrons' heat and a film's interfaces are left out.", "known_error": "It usually reads low, and it failed its check on films. For about 55 bulk oxide glasses at room temperature, it gave a median 0.8 of the measured value, and 0.65 to 1.1 for eight in ten. About a quarter of those were measured as diffusivities, which we multiplied by our own heat capacities. For 19 oxide and nitride films the median was 0.8 too, but that range was 0.5 to 1.6, and it predicted the changes between one laboratory's films no better than assuming none. In–Zn and In–Ga–Zn oxides read 0.45 to 0.75, and no oxide of Hf or Zr could be checked. Other temperatures are nearly unchecked, and the cold values can be much lower still, as Si₃N₄'s was at 100 K.", "at_300_k_w_per_m_k": 0.466, "along_x_y_and_z_at_300_k_w_per_m_k": [0.469, 0.488, 0.441], "by_temperature_w_per_m_k": {"100 K": 0.296, "150 K": 0.366, "200 K": 0.413, "250 K": 0.444, "300 K": 0.466, "400 K": 0.493, "500 K": 0.508, "600 K": 0.518}}, "dielectric_response": {"method": "Perturbation theory in r²SCAN+rVV10 by our DFT code, on a shifted 2×2×2 mesh, with the ions' part from the harmonic modes at Γ. One soft mode can dominate that part in a cell.", "known_error": "These weren't themselves checked against measurements. In 356 oxide cells both constants were a median 2% above those of a method in VASP, whose static constant erred by about 25% against measured oxides. That one was 1.6 to 1.8 times too high for five of nine films with much La or Zr, and only 0.4 to 0.6 of the four highest measured constants, those of Nb₂O₅, SrTa₂O₆, LaLuO₃ and a bismuth borate.", "electronic_dielectric_constant": 3.86, "static_dielectric_constant": 18.6, "mean_born_charges_e": {"La": 4.18, "O": -2.13, "Te": 3.44}}, "run_times": ["r²SCAN+rVV10 relaxation, perturbation theory with a field and Allen–Feldman sums in our DFT code (97 atoms): 858 s on 16 vCPUs (AMD EPYC)."]}